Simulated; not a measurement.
{"formula": "NaLi5Cl6", "space_group": "C2/m", "property": "band gap", "method": {"name": "HSE06, without phonons or spin–orbit coupling, but for the values that name the coupling", "program": "dft"}, "values": {"band_gap_eV": 7.45, "gap_type": "direct", "valence_top_at": "Γ", "conduction_bottom_at": "Γ", "least_direct_gap_eV": 7.45, "band_gap_with_spin_orbit_eV": 7.41}, "structure": {"cell": {"a": 6.378, "b": 11.065, "c": 6.368, "beta": 109.44}, "sites": [["Na", "2a", 0, 0, 0], ["Li", "2d", 0, 0.5, 0.5], ["Li", "4g", 0, 0.3322, 0], ["Li", "4h", 0, 0.1683, 0.5], ["Cl", "4i", 0.2588, 0, 0.7383], ["Cl", "8j", 0.241, 0.3267, 0.7458]], "relaxed_in": "r²SCAN", "starting_structure": "a calculated one from the Alexandria database"}, "ground_state": {"method": "r²SCAN", "program": "dft", "energy_above_hull_meV_per_atom": 11, "band_gap_eV": 6.93, "magnetic_order": "none"}, "notes_on_the_results": {"notes": ["The gap with spin–orbit coupling is HSE06's, less the 0.04 eV that the coupling takes from the gap in r²SCAN on this structure."], "on_the_method": {"known_error": "In our tests on 19 halides to which it gave over 6 eV, HSE06 was 2 eV narrower than the measured gap on average."}}, "run_times": {"this_property": ["HSE06 single point with band energies (12 atoms, 3×3×3 k-mesh, bands at 8 k-points): 16 s on 16 vCPUs (Intel Xeon).", "r²SCAN+SOC single point with band energies (12 atoms, 36 k-points, with a search for the band edges over many further k-points): 5 s on 16 vCPUs (AMD EPYC).", "Together these used 5.6 vCPU-minutes.", "Of these, the runs added for a study of the band edges with spin–orbit coupling (methods run: r²SCAN+SOC) used 80 vCPU-seconds.", "A calculation may also rest on runs that weren't added for it."]}}